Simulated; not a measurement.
{"fragment": "N(CH3)2", "formula": "C2H6N", "face": "θ-CuAl₂(101)", "about": "Part of a network of reactions for the thermal atomic layer deposition of CuAl2 on itself. The slab was cut from the crystal at rev-vdW-DF2's lattice (a = 6.044, c = 4.870 Å), and is 6.3 Å thick, with its lowest 42% of atoms held and Al and Cu outermost. In rev-vdW-DF2 its surface energy is 20% above that of the lowest face that was tried, (001), at chemical potentials midway between those of the film's equilibria with its two neighbouring solids. In rev-vdW-DF2's tests of this slab with Cl, CO and an adatom, a finer k-mesh than the energies' moved an energy of adsorption by up to 0.03 eV (2.5%), a wider cell (where the site was the same) by 0.01 eV (1.1%), and more held layers by 0.11 eV (10.4%), where the percentages are of those energies' mean size. By rev-vdW-DF2's static energies this ending would take up more Al even at the film's Al-poor limit, so a lone fragment here binds to a face that would probably be partly covered. The film is taken to be this form of the crystal, though it may grow in another, or be amorphous.", "method": "Plane-wave PAW DFT. rev-vdW-DF2 made the structures and vibrations, from starts that learned potentials proposed, and r²SCAN+rVV10, optB88-vdW and RPBE are single points on those structures. optB88-vdW is close kin to rev-vdW-DF2, so their agreement shows little, and RPBE has no dispersion, so it binds large fragments too weakly. A star marks what is adsorbed. Each fragment is alone in its cell on a clean face, where a film that grows is crowded and rough. Energies are electronic, with no zero-point energy unless they say so. The slab is Al48Cu24, with its lowest 30 atoms held, in a cell of 1.41 nm² by 22.5 Å, with a dipole correction. Its k-mesh is 2×2 shifted for structures and 3×3 shifted for energies, which are extrapolated from a Gaussian smearing of 0.2 eV. Each energy had a search for lower electronic states. rev-vdW-DF2's also tested for a magnet, and the other methods have spin only where it found one. Free molecules and solids were relaxed in rev-vdW-DF2 too, in cells and meshes of their own, and each method has one cutoff for them and the slab. Atoms count as bonded within 1.22 times the sum of their covalent radii plus 0.1 Å, and hollows of different stacking aren't told apart. Wavenumbers are with the slab held still, so by the reduced mass the stretch of a bond to one of its atoms is too low, by up to about half where that atom is much the lighter.", "search": "The learned potential PET-MAD relaxed 112 starts, which were made by docking it at random sites. It then tried 64 changes to the lowest. Another learned potential relaxed 144 more starts. DFT relaxed 2 of the proposed structures.", "known_errors": ["Against 9 binding energies of H, O and small molecules on Ru, Rh and Ir, derived from measurements, the mean absolute error was 0.33 eV (29% of the mean size) in rev-vdW-DF2, 0.49 (43%) in r²SCAN+rVV10, 0.33 (29%) in optB88-vdW and 0.29 (25%) in RPBE. In rev-vdW-DF2, all of them were too strong. RPBE's error is mostly that of NH₃ and two alkanes, which it binds too weakly or not at all. In rev-vdW-DF2, 7 differences between them of over 0.2 eV (0.61 on average) were 25% off, and 100% had the right sign. So rev-vdW-DF2 missed our pass mark (0.2 eV and 25%, with differences under 50% off and 85% right in sign). Trends between faces are barely tested. No measured case had a halogen, a precursor or a large ligand, or was on Mo or a compound.", "A random 75 early fragments were searched again, about three times as hard and from another seed. In rev-vdW-DF2 that found a state over 0.1 eV lower (3% of a mean formation energy) in 6 of them, by at most 0.8 eV. The larger ones among them had had about 50 to 65 starts on PET-MAD, where later ones have 112."], "first_starts_that_became_something_else_on_PET-MAD": {"CH3NCH2* + H*": 8}, "formation_energy_eV": {"reaction": "2 CH4(g) + NH3(g) → N(CH3)2* + 2.5 H2(g)", "rev-vdW-DF2": 0.79, "r²SCAN+rVV10": 0.84, "optB88-vdW": 0.7, "RPBE": 1.85, "range": "1.15 eV, 110% of their mean size (0.14 eV without RPBE)", "signs": "agree"}, "in_rev-vdW-DF2": {"bonded": "N to 1 Al and 1 Cu", "bonds_to_the_slab_Å": {"N5–Al(s)": [1.9], "N5–Cu(s)": [2.1]}, "own_bonds_Å": {"C1–H2": 1.1, "C1–H3": 1.1, "C1–H4": 1.11, "C1–N5": 1.47, "N5–C6": 1.47, "C6–H7": 1.1, "C6–H8": 1.11, "C6–H9": 1.1}, "bader_charge_e": -0.71, "bader_charges_e": {"C1": 0.31, "H2": 0.01, "H3": -0.01, "H4": -0.0, "N5": -1.32, "C6": 0.3, "H7": -0.01, "H8": 0.0, "H9": 0.01}, "work_function_eV": {"clean": 4.6, "with_it": 4.26}, "d_band_centre_of_the_bonded_atoms_when_clean_eV": -3.3, "largest_move_of_a_slab_atom_Å": 0.16, "wavenumbers_cm-1": "81 126 135 227 239 251 262 394 485 904 1023 1074 1109 1127 1209 1385 1411 1415 1430 1436 1452 2882 2884 2937 2943 2965 2978", "poses_and_their_eV_above_it_on_the_structures_mesh": [["N to 1 Al and 1 Cu", 0.0], ["N to 2 Al", 0.33]], "structure_Å": "C1 0.00 0.00 2.19; H2 0.56 -0.77 2.74; H3 -0.76 -0.50 1.56; H4 -0.52 0.65 2.91; N5 0.92 0.78 1.35; C6 1.92 1.45 2.20; H7 2.58 2.09 1.61; H8 1.42 2.08 2.96; H9 2.54 0.70 2.72; Cu(s) 1.72 -0.37 -0.22; Al(s) 0.19 1.82 -0.07"}, "run_times": ["a search for a fragment's poses with the learned potential PET-MAD (81 atoms): 621 s on 16 vCPUs (Intel Xeon).", "relaxations with a learned potential, and not DFT (81 atoms): 24 s on one shared H100.", "rev-vdW-DF2 relaxation of a slab, 3 runs (72 to 81 atoms): 53 to 72 s each on 16 vCPUs (Intel Xeon).", "rev-vdW-DF2 single point on a slab, with a search for lower electronic states, 3 runs (72 to 81 atoms): 18 to 337 s each on 16 vCPUs (AMD EPYC, Intel Xeon).", "r²SCAN+rVV10 single point on a slab, with a search for lower electronic states, 2 runs (72 to 81 atoms): 152 to 157 s each on 16 vCPUs (AMD EPYC, Intel Xeon).", "optB88-vdW single point on a slab, with a search for lower electronic states, 2 runs (72 to 81 atoms): 28 to 79 s each on 16 vCPUs (AMD EPYC, Intel Xeon).", "RPBE single point on a slab, with a search for lower electronic states, 2 runs (72 to 81 atoms): 21 to 73 s each on 16 vCPUs (AMD EPYC, Intel Xeon).", "rev-vdW-DF2 force constants of an adsorbate by finite differences in the DFT code, 2 runs (81 atoms): 390 to 617 s each on 16 vCPUs (AMD EPYC, Intel Xeon)."]}